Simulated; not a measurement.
{"formula": "NbB", "space_group": "Cmcm", "property": "sound speeds, the Debye temperature, and rough estimates of the thermal conductivity", "method": {"name": "Christoffel's equation for sound, starting from the crystal as relaxed in LAK", "program": "VASP 6.6.1", "run_in": "LAK", "by_quantity": ["Debye temperature, longitudinal speed of sound, transverse speed of sound: LAK, from the elastic constants"], "in_general": "The elastic constants, from strained cells in the ground state's own method, give the speeds and the Debye temperature. Cahill's model gives the conductivity of a glass, and Slack's formula a rough one for the crystal, with no scattering calculated and the anharmonicity guessed from Poisson's ratio. In our test on 51 measured crystals, with r²SCAN's elastic constants, Slack's was typically off by a factor of 2.6, either way. The ground state's own program gives the stresses. Our own scripts fit the elastic constants to them, and apply the published formulas."}, "structure": {"cell": {"a": 3.329, "b": 8.825, "c": 3.185}, "sites": [["Nb", "4c", 0, 0.1448, 0.25], ["B", "4c", 0, 0.4425, 0.25]], "relaxed_in": "LAK", "starting_structure": "a measured one from the Crystallography Open Database"}, "values": {"longitudinal_sound_speed_of_a_polycrystal_in_km/s": 8.51, "shear_sound_speed_of_a_polycrystal_in_km/s": 5.27, "Debye_mean_of_the_sound_speeds_in_km/s": 5.8, "highest_sound_speed_in_any_direction_in_km/s": 8.89, "lowest_sound_speed_in_any_direction_in_km/s": 4.9, "acoustic_impedance_of_a_polycrystal_in_MRayl": 62.7, "Debye_temperature_from_the_elastic_constants_in_K": 761, "least_lattice_thermal_conductivity_at_300_K_by_Cahill's_model_in_W/(m_K)": 1.49, "lattice_thermal_conductivity_at_300_K_by_Slack's_formula_in_W/(m_K)": null}, "notes_on_the_results": {"notes": ["Sound, from the elastic constants by VASP's LAK: in a polycrystal 8.51 km/s lengthwise and 5.27 in shear, from a bulk modulus of 261 GPa, a shear modulus of 204 GPa and a density of 7.36 g/cm³. Its acoustic impedance is 62.7 MRayl.", "The three waves' speeds in km/s are 8.12, 5.78 and 5.37 along a; 8.33, 5.37 and 5.14 along b; 8.54, 5.78 and 5.14 along c. Over all directions they range from 4.90 to 8.89.", "Debye temperature: 761 K, from a mean speed of 5.80 km/s, which is over the single crystal's directions and weights the slowest waves most.", "Cahill's model gives 1.49 W/(m K) at 300 K for the conductivity that its lattice would have as a glass, which is roughly the least that it could have.", "In LAK it is a metal, whose electrons carry and scatter heat, so Slack's estimate is left out."]}, "run_times": {"this_calculation": ["The learned potential PET-OMat, finite-difference Hessian to precondition DFT's relaxation, 6 runs (4 atoms): 9 to 10 s each on 4 vCPUs (AMD EPYC), summing to 59 s.", "VASP, LAK relaxation in a fixed cell for the elastic constants, 6 runs (4 atoms, 11,132 k-points): from 7.7 min (2 steps) to 22 min (3 steps) on 32 vCPUs, summing to 96 min.", "Together these used 51 vCPU-hours."]}}